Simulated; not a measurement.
{"formula": "ZrB2", "space_group": "P6/mmm", "property": "relaxed structure and ground state", "method": {"name": "r²SCAN0", "program": "dft", "in_general": "The crystal is relaxed with density functional theory in a plane-wave PAW code, using r²SCAN0, a hybrid of r²SCAN with a quarter of exact exchange, with spin. DFT starts from a learned potential's guess (PET-MAD or PET-OMat) where that lies near the starting structure, and from the starting structure too where the guess goes far. A few collinear magnetic orders are tried wherever a moment survives, and the relaxation keeps the starting symmetry unless such an order lowers it. All this is at 0 K, for perfectly ordered crystals, without zero-point energy, spin–orbit coupling, a Hubbard U or long-range dispersion forces. Here r²SCAN relaxes each crystal first and searches its magnetic orders. r²SCAN0 then relaxes it again on a coarser k-mesh, and its energy is corrected to the usual mesh by the change that r²SCAN shows between the two. In HSE06, where we tested it, that leaves an error of about 2 meV per atom in an insulator, and up to 20 in a metal. Where both functionals give a crystal no moments and a gap of over 0.15 eV, and r²SCAN shows that the coarser mesh displaces its structure, that is corrected in the same way."}, "notes": ["r²SCAN0 began from r²SCAN's result, and ran on a coarser k-mesh. Its energy is corrected to the usual mesh by the change that r²SCAN shows between the two, which in a metal leaves it uncertain by 5 to 20 meV per atom."], "structure": {"cell": {"a": 3.159, "c": 3.53}, "sites": [["Zr", "1a", 0, 0, 0], ["B", "2d", "1/3", "2/3", 0.5]], "relaxed_in": "r²SCAN0", "starting_structure": "a measured one from the Crystallography Open Database", "before_relaxation": {"space_group": "P6/mmm", "cell": {"a": 3.165, "c": 3.52}, "sites": [["Zr", "1a", 0, 0, 0], ["B", "2d", "1/3", "2/3", 0.5]]}}, "values": {"volume_Å3_per_atom": 10.17, "density_g_per_cm3": 6.14, "formation_energy_eV_per_atom": -1.135, "band_gap_eV": 0.0, "magnetic_order": "none"}, "measured": ["Measured at an unlisted temperature: a = 3.165 Å and c = 3.520 Å (Inorganic Materials (USSR) 8, 669, 1972; COD 1510856). The relaxed volume is 0.1% smaller."], "notes_on_the_results": {"notes": ["Relaxed ZrB₂: space group P6/mmm, 3 atoms in the primitive cell, 10.17 Å³ per atom, 6.14 g/cm³", "Neighbours: Zr has 12 B at 2.54 Å and 8 Zr (6 at 3.16 and 2 at 3.53 Å). B has 3 B at 1.82 Å and 6 Zr at 2.54 Å.", "Formation energy: −1.135 eV per atom, from ω-Zr (space group P6/mmm; r²SCAN0 puts this form 18 meV per atom lower than hcp Zr) and α-rhombohedral B (space group R-3m).", "Magnetism: no moments. No lower state with moments came from a search in r²SCAN.", "r²SCAN had relaxed the crystal to 10.28 Å³ per atom.", "Band gap (r²SCAN0): none, so it is a metal."]}, "run_times": {"this_calculation": ["r²SCAN single point, 6 runs (3 atoms): from 4 s (7×7×7 k-mesh, spin-polarised) to 9 s (8,379 k-points) on 4 vCPUs (Intel Xeon), summing to 33 s.", "r²SCAN relaxation, 2 runs (3 atoms): 6 s (1,584 k-points, 5 steps) and 16 s (8,379 k-points, 6 steps) on 4 vCPUs (Intel Xeon).", "r²SCAN0 relaxation (3 atoms, 900 k-points, 5 steps): 71 s on 16 vCPUs (AMD EPYC).", "Together these used 23 vCPU-minutes."]}}